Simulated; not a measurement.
{"formula": "Pd6InSb", "space_group": "P4/mmm", "property": "band gap", "method": {"name": "HSE06, without phonons or spin–orbit coupling, but for the values that name the coupling", "program": "dft", "known_error": "In our tests HSE06 closed several narrow gaps, of up to 0.3 eV, and an optical one of 0.75 eV. A zero can also be false where the real crystal has a lower symmetry."}, "values": {"band_gap_eV": 0.0, "band_gap_with_spin_orbit_eV": 0.0}, "structure": {"cell": {"a": 4.003, "c": 8.024}, "sites": [["Pd", "1a", 0, 0, 0], ["Pd", "1b", 0, 0, 0.5], ["Pd", "4i", 0, 0.5, 0.252], ["In", "1c", 0.5, 0.5, 0], ["Sb", "1d", 0.5, 0.5, 0.5]], "relaxed_in": "r²SCAN", "starting_structure": "a guess, made by putting other elements into a known structure and scaling its cell"}, "ground_state": {"method": "r²SCAN", "program": "dft", "energy_above_hull_meV_per_atom": 4, "band_gap_eV": 0.0, "band_gap_with_spin_orbit_eV": 0.0, "magnetic_order": "none"}, "notes_on_the_results": {"notes": ["When HSE06 is made self-consistent with spin–orbit coupling, there is still no gap."]}, "run_times": {"this_property": ["HSE06 single point with band energies (8 atoms, 128 k-points, bands at 2 k-points): 34 s on 16 vCPUs (Intel Xeon).", "r²SCAN+SOC single point with band energies (8 atoms, 192 k-points, with a search for the band edges over many further k-points): 23 s on 16 vCPUs (Intel Xeon).", "HSE06+SOC single point with band energies (8 atoms, 128 k-points, bands at 1 k-point): 2.1 min on 32 vCPUs (Intel Xeon).", "Together these used 82 vCPU-minutes."]}}